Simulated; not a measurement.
{"formula": "Ba3RhO5", "space_group": "P4/mbm", "property": "effective masses", "method": {"name": "r²SCAN without spin–orbit coupling or phonons, as the bare bands' conductivity masses, averaged over each edge's carriers at 300 K", "program": "The DFT code and BoltzTraP2 26.3.1"}, "notes": ["A carrier's mass is the harmonic mean over directions.", "The distance to the next band is the least at one k-point, among the states within 0.1 eV of the edge.", "A density-of-states mass is that of one band with both spins which would hold as many carriers.", "The moments are held in their order, which a real crystal may have lost at 300 K. Another order, even of nearly the same energy, can halve or double a heavy mass.", "The remaining notes are on the crystal's structure and ground state.", "r²SCAN can choose the wrong magnetic order, or give one to a crystal that really has none."], "caution": "Some of these results are doubtful; see the notes after them.", "values": {"electron_mass_mₑ": 3.1, "electron_density_of_states_mass_mₑ": 2.8, "effective_density_of_conduction_states_at_300_K_per_cm3": 1.2e+20, "conduction_bottom_at": "Γ", "distance_to_the_next_conduction_band_of_its_spin_eV": 0.0, "distance_to_the_conduction_bottom_of_the_other_spin_eV": 3.07, "hole_mass_mₑ": 1.5, "hole_masses_by_direction_mₑ": {"in the ab plane": 1.0, "along c": 32}, "hole_density_of_states_mass_mₑ": 4.6, "effective_density_of_valence_states_at_300_K_per_cm3": 2.5e+20, "valence_top_at": "Γ", "distance_to_the_next_valence_band_of_its_spin_eV": 0.0, "distance_to_the_valence_top_of_the_other_spin_eV": 0.17}, "structure": {"cell": {"a": 7.203, "c": 6.214}, "sites": [["Ba", "2a", 0, 0, 0], ["Ba", "4h", 0.1747, 0.6747, 0.5], ["Rh", "2d", 0, 0.5, 0], ["O", "2b", 0, 0, 0.5], ["O", "8k", 0.3668, 0.8668, 0.2126]], "relaxed_in": "r²SCAN", "starting_structure": "a calculated one from the Alexandria database"}, "ground_state": {"method": "r²SCAN", "program": "dft", "energy_above_hull_meV_per_atom": 74, "magnetic_order": "ferromagnetic"}, "notes_on_the_results": {"notes": ["Two bands of one spin meet at the conduction bottom, to within 5 meV.", "Two bands of one spin meet at the valence top, to within 5 meV.", "The gap of these bands, 0.34 eV, is well under HSE06's, 1.20, but HSE06 can overstate the gaps of such compounds, so either may be the nearer.", "The real crystal may be a metal, without these band edges.", "The remaining notes are on the crystal's structure and ground state.", "Without a U, the gap in r²SCAN of a compound with moments on an open d shell can be several times too narrow.", "The ground state leaves out spin–orbit coupling, which is strong on Rh, and can change or remove the moments, and with them the order and any gap."], "on_the_method": {"known_error": "We have no test on magnets or on bands as narrow as its electrons', whose masses depend strongly on the functional, and whose real carriers often hop as small polarons."}}, "run_times": {"this_property": ["r²SCAN single point with band energies, 6 runs (18 atoms, 150 k-points, spin-polarised): from 15 s (bands at 27 k-points) to 60 s (bands at 320 k-points) on 16 vCPUs, summing to 4.2 min.", "BoltzTraP2, band interpolation and Boltzmann transport (18 atoms, 11 bands, 624 irreducible k-points): 19 s on 4 vCPUs (AMD EPYC).", "Together these used 68 vCPU-minutes."]}}